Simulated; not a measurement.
{"formula": "C8H14CdO12", "space_group": "P-1", "property": "electric field gradients and quadrupole couplings", "method": {"name": "r²SCAN+rVV10", "program": "dft", "known_error": "In our tests on 74 crystals, 83 quadrupole couplings of various elements lay typically 10% from the measured ones, and within 25% four times in five, though small ones can be far off."}, "notes": ["The gradients are for atoms at rest. Vzz is the tensor's principal value of largest size. A coupling is the size of eQVzz/h, for the isotope's tabulated quadrupole moment Q (Stone, IAEA, INDC(NDS)-0833, 2021). A site's number counts its element's sites in the structure's order.", "Our tests had no ²H. Where water or a CH₃, NH₃ or NH₄ group turns, a measured coupling is an average, and can be far smaller.", "The remaining notes are on the crystal's structure and ground state.", "In a crystal of molecules, the gap in r²SCAN+rVV10 was typically 35 to 45% narrower than by G₀W₀ in our tests."], "caution": "Some of these results are doubtful; see the notes after them.", "structure": {"cell": {"a": 5.252, "b": 7.191, "c": 9.396, "alpha": 110.02, "beta": 107.37, "gamma": 89.34}, "sites": [["Cd", "1a", 0, 0, 0], ["H", "2i", 0.2073, 0.733, 0.2943], ["H", "2i", 0.2291, 0.3601, 0.0127], ["H", "2i", 0.2529, 0.3633, 0.5168], ["H", "2i", 0.3381, 0.7181, 0.0329], ["H", "2i", 0.397, 0.3616, 0.1826], ["H", "2i", 0.3675, 0.9047, 0.5718], ["H", "2i", 0.5162, 0.9183, 0.1445], ["C", "2i", 0.0482, 0.8286, 0.6466], ["C", "2i", 0.0843, 0.7168, 0.3648], ["C", "2i", 0.1745, 0.8163, 0.5227], ["C", "2i", 0.1667, 0.4182, 0.7342], ["O", "2i", 0.1695, 0.9388, 0.7864], ["O", "2i", 0.1801, 0.2676, 0.3881], ["O", "2i", 0.2107, 0.4837, 0.8811], ["O", "2i", 0.2715, 0.2789, 0.08], ["O", "2i", 0.3412, 0.8457, 0.1172], ["O", "2i", 0.3236, 0.4652, 0.6673]], "relaxed_in": "r²SCAN+rVV10", "starting_structure": "a measured one from the Crystallography Open Database"}, "values": {"sites": {"Cd": {"Vzz_1e21_V_per_m2": 5.52, "asymmetry": 0.45}, "H1": {"Vzz_1e21_V_per_m2": 2.67, "asymmetry": 0.07, "isotope": "2H", "quadrupole_coupling_size_MHz": 0.185, "highest_NQR_line_MHz": 0.142}, "H2": {"Vzz_1e21_V_per_m2": 3.47, "asymmetry": 0.15, "isotope": "2H", "quadrupole_coupling_size_MHz": 0.24, "highest_NQR_line_MHz": 0.189}, "H3": {"Vzz_1e21_V_per_m2": 0.64, "asymmetry": 0.63, "isotope": "2H", "quadrupole_coupling_size_MHz": 0.044, "highest_NQR_line_MHz": 0.04}, "H4": {"Vzz_1e21_V_per_m2": 3.38, "asymmetry": 0.1, "isotope": "2H", "quadrupole_coupling_size_MHz": 0.234, "highest_NQR_line_MHz": 0.181}, "H5": {"Vzz_1e21_V_per_m2": 3.57, "asymmetry": 0.13, "isotope": "2H", "quadrupole_coupling_size_MHz": 0.247, "highest_NQR_line_MHz": 0.193}, "H6": {"Vzz_1e21_V_per_m2": 2.79, "asymmetry": 0.08, "isotope": "2H", "quadrupole_coupling_size_MHz": 0.193, "highest_NQR_line_MHz": 0.148}, "H7": {"Vzz_1e21_V_per_m2": 3.41, "asymmetry": 0.1, "isotope": "2H", "quadrupole_coupling_size_MHz": 0.236, "highest_NQR_line_MHz": 0.183}, "C1": {"Vzz_1e21_V_per_m2": 3.71, "asymmetry": 0.49}, "C2": {"Vzz_1e21_V_per_m2": 3.7, "asymmetry": 0.44}, "C3": {"Vzz_1e21_V_per_m2": 2.89, "asymmetry": 0.63}, "C4": {"Vzz_1e21_V_per_m2": 3.57, "asymmetry": 0.39}, "O1": {"Vzz_1e21_V_per_m2": -12.1, "asymmetry": 0.55, "Vzz_axis": "at 88° to its shortest bond (to C)", "isotope": "17O", "quadrupole_coupling_size_MHz": 7.5, "highest_NQR_line_MHz": 2.14}, "O2": {"Vzz_1e21_V_per_m2": 10.8, "asymmetry": 0.42, "Vzz_axis": "at 57° to the line to its nearest atom, an H", "isotope": "17O", "quadrupole_coupling_size_MHz": 6.72, "highest_NQR_line_MHz": 1.95}, "O3": {"Vzz_1e21_V_per_m2": -14.6, "asymmetry": 0.32, "Vzz_axis": "at 90° to its shortest bond (to C)", "isotope": "17O", "quadrupole_coupling_size_MHz": 9.03, "highest_NQR_line_MHz": 2.66}, "O4": {"Vzz_1e21_V_per_m2": -15.0, "asymmetry": 0.6, "Vzz_axis": "at 88° to the line to its nearest atom, an H", "isotope": "17O", "quadrupole_coupling_size_MHz": 9.27, "highest_NQR_line_MHz": 2.62}, "O5": {"Vzz_1e21_V_per_m2": -11.7, "asymmetry": 0.89, "Vzz_axis": "at 83° to the line to its nearest atom, an H", "isotope": "17O", "quadrupole_coupling_size_MHz": 7.22, "highest_NQR_line_MHz": 1.94}, "O6": {"Vzz_1e21_V_per_m2": 10.3, "asymmetry": 0.75, "Vzz_axis": "towards a neighbouring C", "isotope": "17O", "quadrupole_coupling_size_MHz": 6.37, "highest_NQR_line_MHz": 1.76}}}, "ground_state": {"method": "r²SCAN+rVV10", "program": "dft", "energy_above_hull_meV_per_atom": 124, "magnetic_order": "none"}, "notes_on_the_results": {"notes": ["By Löwdin's projections, O1's p orbital along the axis of Vzz holds 1.82 electrons, and the two across it 1.51 each on average; O3's p orbital along the axis of Vzz holds 1.84 electrons, and the two across it 1.49 each on average; O4's p orbital along the axis of Vzz holds 1.96 electrons, and the two across it 1.59 each on average. These counts move charge from anions to cations, so they compare only between sites with like neighbours, and to about 0.03 electron. In our tests such counts followed large changes of a gradient, but not always those of about 10%.", "Where the asymmetry is near 1, Vzz's sign and axis say little.", "The remaining notes are on the crystal's structure and ground state.", "Its volume ends 7% smaller than in the measured structure from which it began. The calculation leaves out thermal and zero-point expansion."]}, "run_times": {"this_property": ["r²SCAN+rVV10 single point with electric field gradients (35 atoms, 140 k-points): 18 s on 16 vCPUs (AMD EPYC).", "r²SCAN+rVV10 single point (35 atoms, 140 k-points): 22 s on 16 vCPUs (AMD EPYC).", "Together these used 11 vCPU-minutes."]}}